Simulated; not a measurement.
{"formula": "La2CoPt3Si4", "space_group": "P-4m2", "property": "plasma frequency and Fermi velocity", "method": {"name": "r²SCAN", "program": "The DFT code and BoltzTraP2 26.3.1", "known_error": "In our tests on 28 metals, its plasma frequencies missed the measured ones by 13% in the median and were mostly too high, most of all in the magnets Fe and FeSn, at 1.7 and 2.6 times the measured."}, "notes": ["BoltzTraP2 interpolated the bands from 952 irreducible k-points. The sums over the Fermi surface are at 300 K, without spin–orbit coupling. The plasma frequency is Drude's, unscreened. All electrons are taken to have one mean free path λ, which isn't calculated. Correlations that make electrons heavier are left out.", "These are the figures of the magnetic order that is given, and can change much with that order.", "The remaining notes are on the crystal's structure and ground state.", "r²SCAN can give a metal moments that are too large, or that the real one lacks, and can choose the wrong order."], "values": {"plasma_frequency_eV": 2.92, "rms_fermi_velocity_1e5_m_per_s": 3.7, "resistivity_times_mean_free_path_1e-16_ohm_m2": 23.7, "lowest_plasma_frequency_eV": 1.92, "highest_plasma_frequency_eV": 3.31, "resistivity_times_mean_free_path_along_best_axis_1e-16_ohm_m2": 19.1, "resistivity_times_mean_free_path_along_worst_axis_1e-16_ohm_m2": 45.8}, "structure": {"cell": {"a": 4.243, "c": 9.922}, "sites": [["La", "2g", 0, 0.5, 0.2509], ["Co", "1a", 0, 0, 0], ["Pt", "1b", 0.5, 0.5, 0], ["Pt", "2g", 0, 0.5, 0.6225], ["Si", "1c", 0.5, 0.5, 0.5], ["Si", "1d", 0, 0, 0.5], ["Si", "2g", 0, 0.5, 0.8769]], "relaxed_in": "r²SCAN", "starting_structure": "a calculated one from the Alexandria database"}, "ground_state": {"method": "r²SCAN", "program": "dft", "energy_above_hull_meV_per_atom": 0, "magnetic_order": "antiferromagnetic"}, "notes_on_the_results": {"notes": ["The plasma frequency is 3.31 eV in the ab plane and 1.92 along c, with a root mean square of 2.92. On their own k-mesh, these sums have 0.42 states per eV and atom at the Fermi level.", "The resistivity times λ is 19.1 × 10⁻¹⁶ Ω m² in the ab plane and 45.8 along c, with a harmonic mean of 23.7."]}, "run_times": {"this_property": ["r²SCAN single point with band energies, 11 runs (20 atoms, 256 k-points, spin-polarised): from 47 s (bands at 30 k-points) to 4.8 min (bands at 320 k-points) on 16 vCPUs (AMD EPYC), summing to 30 min.", "BoltzTraP2, band interpolation and Boltzmann transport, 5 runs (20 atoms, 18 bands): from 3 s (30 irreducible k-points) to 14 s (952 irreducible k-points) on 4 vCPUs (Intel Xeon), summing to 39 s.", "Together these used 8.1 vCPU-hours."]}}